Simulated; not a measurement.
{"formula": "YSc2Ru", "space_group": "Immm", "property": "electric field gradients and quadrupole couplings", "method": {"name": "r²SCAN", "program": "dft", "known_error": "In our tests on 74 crystals, 83 quadrupole couplings of various elements lay typically 10% from the measured ones, and within 25% four times in five, though small ones can be far off."}, "notes": ["The gradients are for atoms at rest. Vzz is the tensor's principal value of largest size. A coupling is the size of eQVzz/h, for the isotope's tabulated quadrupole moment Q (Stone, IAEA, INDC(NDS)-0833, 2021)."], "caution": "Some of these results are doubtful; see the notes after them.", "values": {"sites": {"Y": {"Vzz_1e21_V_per_m2": -7.46, "asymmetry": 0.35}, "Sc": {"Vzz_1e21_V_per_m2": 3.29, "asymmetry": 0.1, "Vzz_axis": "along b", "isotope": "45Sc", "quadrupole_coupling_size_MHz": 17.5, "highest_NQR_line_MHz": 3.74}, "Ru": {"Vzz_1e21_V_per_m2": 8.24, "asymmetry": 0.69, "isotope": "101Ru", "quadrupole_coupling_size_MHz": 91.6, "highest_NQR_line_MHz": 25.5}}}, "structure": {"cell": {"a": 3.393, "b": 5.091, "c": 10.366}, "sites": [["Y", "2a", 0, 0, 0], ["Sc", "4j", 0.5, 0, 0.3014], ["Ru", "2c", 0.5, 0.5, 0]], "relaxed_in": "r²SCAN", "starting_structure": "a calculated one from the Alexandria database"}, "ground_state": {"method": "r²SCAN", "program": "dft", "energy_above_hull_meV_per_atom": 76, "magnetic_order": "none"}, "notes_on_the_results": {"notes": ["At Y and Ru, a coarser mesh of k-points may change the gradient by up to a quarter, or by 0.04 × 10²¹ V/m² where it is small."]}, "run_times": {"this_property": ["r²SCAN single point with electric field gradients, 2 runs (4 atoms): 21 s (4,608 k-points) and 36 s (11,664 k-points) on 16 vCPUs (Intel Xeon)."]}}